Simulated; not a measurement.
{"formula": "LaNdS2F2", "space_group": "P4mm", "property": "relaxed structure and formation energy", "method": {"name": "r²SCAN", "program": "our DFT code", "known_error": "On compounds of trivalent lanthanides with 4f in the core in our tests, it missed measured volumes by 1.5% and five formation enthalpies by 0.1 eV per atom on average. Its competing phases and elements may have used any of our builds. Put on one zero, their energies agreed within 0.13 meV per atom in nine of ten, but about one magnetic run in fifty ended in another state."}, "notes": ["A learned potential took the relaxation's first steps, and DFT finished it. No distortion of lower symmetry was looked for, except any that an order of spins or orbitals brings, so the crystal may be unstable against one.", "The hull is built from a list of measured and predicted phases of these elements, in the same method. Most of those were relaxed by a learned potential and then loosely by DFT, which in a few left the potential's cell as it was.", "A label such as S1 counts that element's sites, in the structure's order.", "Our list of phases has no other structure of this formula, so none was compared.", "Nd is calculated as trivalent, with its 4f electrons held in the core, so their moment and levels are left out. Its PAW file is pslibrary's, regenerated with an added f projector that was set by agreement with VASP.", "Holding 4f in the core leaves false steps in formation energy from one lanthanide to the next. The energy above the hull mostly cancels these steps. A frozen 4f shell overstates the lanthanides' contraction. In our r²SCAN tests against measured cells, insulators' volumes were typically 2% too large with Pr or Nd and 1 to 2% too small with Dy to Tm, against 0.5% too large with Y, La or Lu.", "The gap in r²SCAN is typically 20 to 30% too narrow, by our tests."], "structure": {"cell": {"a": 4.001, "c": 6.955}, "sites": [["La", "1a", 0, 0, 0], ["Nd", "1b", 0.5, 0.5, 0.4582], ["S", "1a", 0, 0, 0.5758], ["S", "1b", 0.5, 0.5, 0.876], ["F", "2c", 0.5, 0, 0.2323]], "relaxed_in": "r²SCAN", "before_relaxation": {"source": "a calculated one from the Open Quantum Materials Database", "space_group": "P4mm", "cell": {"a": 3.943, "c": 6.949}, "sites": [["La", "1a", 0, 0, 0], ["Nd", "1b", 0.5, 0.5, 0.4618], ["S", "1a", 0, 0, 0.5815], ["S", "1b", 0.5, 0.5, 0.8738], ["F", "2c", 0.5, 0, 0.2336]]}}, "values": {"formation_energy_eV_per_atom": -3.406, "energy_above_hull_meV_per_atom": 6, "band_gap_eV": 1.81, "gap_is_direct": true, "least_direct_gap_eV": 1.81, "density_g_per_cm3": 5.75, "volume_Å3_per_atom": 18.55, "magnetic_order_without_4f_moments": "none", "dimensions_of_bonding": 3, "is_polar": true, "nearest_neighbours_Å": {"Nd–F": 2.54, "La–F": 2.57, "Nd–S": 2.91}, "neighbours": {"La": "4 F at 2.57 Å and 5 S (1 at 2.95 and 4 at 2.96 Å)", "Nd": "4 F at 2.54 Å and 5 S (1 at 2.91 and 4 at 2.94 Å)", "S1": "4 Nd at 2.94 Å and 1 La at 2.95 Å", "S2": "1 Nd at 2.91 Å and 4 La at 2.96 Å", "F": "2 Nd at 2.54 Å and 2 La at 2.57 Å"}, "lowest_mixture_of_other_formulas": [{"formula": "LaSF", "space_group": "P4/nmm", "share_of_atoms": 0.5, "formation_energy_eV_per_atom": -3.459, "structure_is_from": "the Materials Project"}, {"formula": "NdSF", "space_group": "P4/nmm", "share_of_atoms": 0.5, "formation_energy_eV_per_atom": -3.364, "structure_is_from": "the Materials Project"}], "energy_above_that_mixture_meV_per_atom": 6}, "notes_on_the_results": {"notes": ["Through its 5 S and 4 F, La shares faces with 4 La, edges with 8 Nd, and corners with 4 La. Through its 5 S and 4 F, Nd shares faces with 4 Nd, edges with 8 La, and corners with 4 Nd.", "The formation energy is relative to double hcp La, double hcp Nd, orthorhombic S₈ and F₂ molecules.", "No moments survive from a start with parallel spins.", "The band gap is direct, at Γ."]}, "run_times": {"relaxation_and_ground_state": ["The learned potential PET-OMat, first guess at the structure, which DFT may not use (6 atoms): 10 s on 4 vCPUs (AMD EPYC).", "Our DFT code, r²SCAN single point, 2 runs (6 atoms): 11 s (96 k-points, spin-polarised) and 18 s (384 k-points) on 4 vCPUs (Intel Xeon).", "Our DFT code, r²SCAN relaxation (6 atoms, 96 k-points, 7 steps): 23 s on 4 vCPUs (Intel Xeon).", "Our DFT code, r²SCAN single point with band energies, 2 runs (6 atoms, 96 k-points): 13 s (bands at 7 k-points) and 19 s (bands at 78 k-points) on 4 vCPUs (Intel Xeon).", "Together these used 6.3 vCPU-minutes."]}}